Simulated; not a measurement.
{"formula": "Cu7Mn11O24", "space_group": "C2/m", "property": "relaxed structure and formation energy", "method": {"name": "r²SCAN+U (U = 3 eV on Cu and 1.7 eV on Mn)", "program": "dft", "known_error": "On oxides, oxysalts and halides of mono- and divalent Cu in our tests, each left out of the fit of its elements' energies, it missed measured formation enthalpies by 0.02 eV per atom on average. Its competing phases and elements may have used any of our builds. Put on one zero, their energies agreed within 0.13 meV per atom in nine of ten, but about one magnetic run in fifty ended in another state."}, "notes": ["A learned potential took the relaxation's first steps, and DFT finished it. No distortion of lower symmetry was looked for, except any that an order of spins or orbitals brings, so the crystal may be unstable against one.", "The hull is built from a list of measured and predicted phases of these elements, in the same method. Most of those were relaxed by a learned potential and then loosely by DFT, which in a few left the potential's cell as it was.", "The energies of the metals with a U, and of O₂, F₂ and Cl₂, each have a shift that is fitted to measured formation enthalpies.", "A label such as Cu1 counts that element's sites, in the structure's order.", "The formation energy is relative to Cu's fitted energy, Mn's fitted energy and O₂'s fitted energy.", "In our tests on ten oxides and oxychlorides of divalent Cu, the gap in r²SCAN with a U missed measured ones by 0.4 eV on average, and was from 1.0 too narrow to 0.4 too wide.", "r²SCAN+U can choose the wrong magnetic order, or give one to a crystal that really has none.", "Where Cu is beyond divalent, the gap and the moments can be false: r²SCAN with a U gave both to LaCuO₃, whose films are paramagnetic metals (Wang et al., arXiv:2504.07369, 2025)."], "caution": "Some of these results are doubtful; see the notes after them.", "values": {"formation_energy_eV_per_atom": -1.577, "energy_above_hull_meV_per_atom": 27, "band_gap_eV": 0.08, "density_g_per_cm3": 5.44, "volume_Å3_per_atom": 10.41, "magnetic_order": "ferrimagnetic", "kind_of_order_is_decided_in_this_method": false, "net_moment_μB_per_formula_unit": 36.0, "dimensions_of_bonding": 3, "is_polar": false, "nearest_neighbours_Å": {"Mn–O": 1.89, "Cu–O": 1.99}, "neighbours": {"Cu1": "6 O (2 at 1.99 and 4 at 2.14 Å) [CuO₆ octahedron, angles 78 to 102°]", "Cu2 and Cu3": "4 O at 1.99 to 2.04 Å [CuO₄ tetrahedron, angles 100 to 119°]", "Mn1, Mn3 and Mn5": "6 O at 1.89 to 1.96 Å [MnO₆ octahedron, angles 83 to 97°]", "Mn2 and Mn4": "6 O at 1.94 to 2.16 Å [MnO₆ octahedron, uneven bonds, angles 79 to 103°]", "O1": "3 Mn (1 at 1.93 and 2 at 1.96 Å) and 1 Cu at 2.03 Å", "O2 and O4": "2 Mn at 1.89 to 1.95 Å and 2 Cu at 1.99 to 2.14 Å", "O3, O5 and O6": "3 Mn at 1.93 to 2.11 Å and 1 Cu at 2.01 to 2.04 Å", "O7": "3 Mn (1 at 1.91, 1 at 1.92 and 1 at 2.16 Å) and 1 Cu at 2.03 Å"}, "shortest_distances_of_other_pairs_Å": {"Mn–Mn": 2.87, "Cu–Mn": 2.96, "Cu–Cu": 3.29}, "lowest_mixture_of_other_formulas": [{"formula": "Mn2O3", "space_group": "Pbca", "share_of_atoms": 0.357, "formation_energy_eV_per_atom": -2.018, "structure_is_from": "the Materials Project"}, {"formula": "CuO", "space_group": "C2/c", "share_of_atoms": 0.333, "formation_energy_eV_per_atom": -0.813, "structure_is_from": "the Materials Project"}, {"formula": "Mn5O8", "space_group": "C2/m", "share_of_atoms": 0.309, "formation_energy_eV_per_atom": -1.976, "structure_is_from": "the Materials Project"}], "energy_above_that_mixture_meV_per_atom": 27}, "structure": {"cell": {"a": 10.115, "b": 17.859, "c": 6.037, "beta": 126.71}, "sites": [["Cu", "2a", 0, 0, 0], ["Cu", "4i", 0.3663, 0, 0.6007], ["Cu", "8j", 0.1233, 0.1664, 0.3626], ["Mn", "2c", 0, 0, 0.5], ["Mn", "4e", 0.25, 0.25, 0], ["Mn", "4g", 0, 0.3365, 0], ["Mn", "4h", 0, 0.3374, 0.5], ["Mn", "8j", 0.2491, 0.0819, 0.9858], ["O", "4i", 0.237, 0, 0.759], ["O", "4i", 0.2421, 0, 0.1914], ["O", "8j", 0.0138, 0.41, 0.7813], ["O", "8j", 0.0171, 0.0753, 0.7421], ["O", "8j", 0.0127, 0.2616, 0.7802], ["O", "8j", 0.2368, 0.339, 0.7779], ["O", "8j", 0.2353, 0.3409, 0.2197]], "relaxed_in": "r²SCAN+U (U = 3 eV on Cu and 1.7 eV on Mn)", "before_relaxation": {"source": "a calculated one from the Materials Project", "space_group": "C2/m", "cell": {"a": 10.278, "b": 18.158, "c": 6.073, "beta": 126.06}, "sites": [["Cu", "2a", 0, 0, 0], ["Cu", "4i", 0.3718, 0, 0.6157], ["Cu", "8j", 0.1248, 0.1657, 0.3747], ["Mn", "2c", 0, 0, 0.5], ["Mn", "4e", 0.25, 0.25, 0], ["Mn", "4g", 0, 0.3343, 0], ["Mn", "4h", 0, 0.3336, 0.5], ["Mn", "8j", 0.2492, 0.0828, 0.9973], ["O", "4i", 0.2379, 0, 0.7557], ["O", "4i", 0.2449, 0, 0.2129], ["O", "8j", 0.0122, 0.4099, 0.7681], ["O", "8j", 0.0128, 0.0761, 0.7516], ["O", "8j", 0.0126, 0.2569, 0.7702], ["O", "8j", 0.2369, 0.3341, 0.759], ["O", "8j", 0.2383, 0.3357, 0.218]]}}, "notes_on_the_results": {"notes": ["Through its 6 O, Cu1 shares edges with 6 Mn, and corners with 6 Cu (Cu–O–Cu 111 to 113°). Through their 4 O, Cu2 and Cu3 each share corners with 1 Cu (Cu–O–Cu 111 to 113°) and 11 Mn. Through its 6 O, Mn1 shares edges with 2 Cu and 4 Mn, and corners with 6 Cu. Through their 6 O, Mn2 to Mn4 each share edges with 6 Mn, and corners with 6 Cu. Through its 6 O, Mn5 shares edges with 1 Cu and 5 Mn, and corners with 6 Cu.", "No other structure of this formula was found to lie lower.", "The magnetic order is undecided, since the lowest states are too close to rank with confidence.", "Occupations of the d shells' natural orbitals, out of 1 for each spin, with U = 3 eV on Cu and 1.7 eV on Mn: Cu1, majority 1.00 × 3, 0.99 × 2 and minority 1.00 × 3, 0.99, 0.35; Cu2, majority 0.99 × 2, 0.98 × 3 and minority 0.98 × 2, 0.95, 0.94 × 2; Cu3, majority 0.99 × 2, 0.98 × 3 and minority 0.99, 0.97, 0.95, 0.94, 0.92; Mn1, majority 0.99 × 3, 0.56, 0.53 and minority 0.30 × 2, 0.13, 0.10 × 2. Other sites are left out.", "The electrons with a U may settle in several states, and this is the lowest that a search found in this cell.", "Whether the band gap is direct is left open, since the calculated cell is nearly 3 copies of a smaller one, whose bands it folds together."]}, "run_times": {"relaxation_and_ground_state": ["The learned potential PET-OMat, first guess at the structure, which DFT may not use (42 atoms): 7 s on 4 vCPUs (AMD EPYC).", "r²SCAN+U single point (42 atoms, 24 k-points, spin-polarised): 70 s on 16 vCPUs (Intel Xeon).", "r²SCAN+U search for the lowest filling of the orbitals, 2 runs (42 atoms, 9 k-points, spin-polarised, light settings): 1.7 to 2.0 min each on 4 vCPUs (Intel Xeon).", "r²SCAN+U single point, 58 runs (spin-polarised): from 13 s (42 atoms, 16 k-points, light settings) to 2.5 min (84 atoms, 24 k-points, light settings) on 16 vCPUs, summing to 39 min.", "r²SCAN+U relaxation, 3 runs (42 atoms, spin-polarised): from 91 s (54 k-points, 9 steps) to 3.9 min (192 k-points, 5 steps) on 16 vCPUs (Intel Xeon), summing to 8.1 min.", "r²SCAN+U single point with band energies, 2 runs (42 atoms, 192 k-points, spin-polarised): 1.9 min (bands at 34 k-points) and 3.4 min (bands at 174 k-points) on 16 vCPUs (Intel Xeon).", "Together these used 14 vCPU-hours."]}}